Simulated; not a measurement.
{"formula": "Tm2Cu2In", "space_group": "P4/mbm", "property": "orbital make-up of the electronic states", "method": {"name": "r²SCAN, with Löwdin's projections of the states", "program": "our DFT code", "known_error": "In our tests on 61 crystals, our DFT code and VASP agreed within 0.05 eV on a centre and 1 point on a share nine times in ten, but another choice of orbitals often changes a share by 10 to 60% of itself, and typically moves a centre by 0.1 eV, or by 0.3 for an early metal's d and 0.7 for a metal's p."}, "notes": ["Our DFT code projects the states on free atoms' orbitals, made orthogonal by Löwdin's method, and our own script averages over energy, so counts and shares are approximate.", "A shell's centre is the mean energy of the middle 80% of its filled states, over all its element's atoms, and its marks are the means around their 10% and 90% points. Its count includes its share of the bonds, so a formally empty shell has one too.", "Energies are from the Fermi level, and states are counted down to −12 eV, or −17 for Tm 5d, In 5s and In 5p. A shell may have gaps between its marks, so its centre is a mean and needn't be a level. Weight in a distant band can pull a mark far out, and the centre too.", "Densities of states are of both spins, and are converged to about 5%, except beside narrow peaks and in dips. Those at the Fermi level are averaged over about 0.1 eV, so beside a steep edge they take in its tail.", "The rest of the states lies in shells that aren't named, such as most elements' outer s, or in no orbital, as between the atoms. Most metals' empty p shells aren't projected on, so their neighbours' counts and shares take in part of that weight.", "The d shell of Tm is wide enough to take in part of the neighbours' states, so its weight in the filled states and at the Fermi level can be too high.", "These states are calculated without spin–orbit coupling, which would split In 5p.", "The remaining notes are on the crystal's structure and ground state.", "Tm is calculated as trivalent, with its 4f electrons held in the core, so their moment and levels are left out. Its PAW file is pslibrary's, regenerated with an added f projector that was set by agreement with VASP."], "values": {"filled_shells": {"Tm 5d": {"electrons_per_atom": 2.2, "centre_eV": -2.23, "lower_mark_eV": -5.1, "upper_mark_eV": -0.2}, "Cu 3d": {"electrons_per_atom": 9.7, "centre_eV": -3.44, "lower_mark_eV": -4.0, "upper_mark_eV": -2.8}, "In 5s": {"electrons_per_atom": 1.2, "centre_eV": -5.88, "lower_mark_eV": -7.5, "upper_mark_eV": -2.4}, "In 5p": {"electrons_per_atom": 2.6, "centre_eV": -2.3, "lower_mark_eV": -5.3, "upper_mark_eV": -0.5}}, "states_at_the_fermi_level_per_eV_per_atom": 0.74, "mean_states_per_eV_per_atom_in_ranges_from_the_fermi_level": {"−1.5 to 0 eV": 0.53, "−0.3 to 0 eV": 0.7, "0 to 0.3 eV": 0.59, "0 to 1.5 eV": 0.55}, "shares_at_the_fermi_level_percent": {"Tm 5d": 59, "In 5p": 13, "Cu 3d": 5, "In 5s": 1, "the rest": 23}, "states_at_the_fermi_level_per_eV_per_atom_of_its_element": {"Tm 5d": 1.09, "Cu 3d": 0.092, "In 5s": 0.02, "In 5p": 0.47}}, "structure": {"cell": {"a": 7.397, "c": 3.656}, "sites": [["Tm", "4g", 0.1709, 0.6709, 0], ["Cu", "4h", 0.3791, 0.8791, 0.5], ["In", "2b", 0, 0, 0.5]], "relaxed_in": "r²SCAN", "starting_structure": "a calculated one from the Materials Project"}, "ground_state": {"method": "r²SCAN", "program": "our DFT code", "energy_above_hull_meV_per_atom": 0, "magnetic_order_without_4f_moments": "none"}, "notes_on_the_results": {"notes": ["Within 1.5 eV of the Fermi level the density of states, per eV and atom and averaged over about 0.1 eV, is highest (0.78) at +1.20 eV. Within 1.5 eV of the Fermi level it is lowest (0.35) at −1.45 eV."]}, "run_times": {"this_property": ["Our DFT code, r²SCAN single point with density of states (10 atoms, 250 k-points, 1,458-point k-mesh for the density of states): 19 s on 16 vCPUs (AMD EPYC)."]}}